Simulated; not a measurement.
{"formula": "CoMn2O6", "space_group": "Cmce", "property": "band gap", "method": {"name": "HSE06, without phonons or spin–orbit coupling", "program": "dft", "known_error": "In our tests on 44 magnetic insulators of 3d metals, HSE06 missed the measured gap, mostly an edge of absorption, by 0.7 eV on average, and was usually too wide."}, "notes": ["The least direct gap is taken within one spin.", "HSE06's band edges were sought on its k-mesh, at points where the ground state's bands lie at or near their edges, and where its own levels pointed to a narrower gap. So a place that symmetry doesn't fix is usually taken from those bands, and is only rough.", "Excitations within a partly filled d shell can absorb light far below this gap.", "Coordinates of k are in the reciprocal axes of the conventional cell.", "The remaining notes are on the crystal's structure and ground state.", "r²SCAN+U+rVV10 can choose the wrong magnetic order, or give one to a crystal that really has none."], "caution": "Some of these results are doubtful; see the notes after them.", "structure": {"cell": {"a": 8.548, "b": 4.914, "c": 8.943}, "sites": [["Co", "4a", 0, 0, 0], ["Mn", "8d", 0.3334, 0, 0], ["O", "8f", 0, 0.1693, 0.3946], ["O", "16g", 0.1655, 0.1649, 0.1057]], "relaxed_in": "r²SCAN+U+rVV10 (U = 2.3 eV on Co and 1.7 eV on Mn)", "starting_structure": "a calculated one from the Alexandria database"}, "values": {"band_gap_eV": 2.6, "gap_type": "between opposite spins", "valence_top_at": "near k = (0, 0.4, 0)", "conduction_bottom_at": "Γ", "least_direct_gap_eV": 2.85, "least_direct_gap_at": "near k = (0.03, 0.5, 0.03)", "sizes_of_the_largest_moments_within_atomic_spheres_μB": {"Mn": 2.68, "Co": 1.12}}, "ground_state": {"method": "r²SCAN+U+rVV10", "program": "dft", "energy_above_hull_meV_per_atom": 126, "band_gap_eV": 1.56, "magnetic_order": "ferromagnetic"}, "notes_on_the_results": {"notes": ["Those differ slightly, which adds to the error of any difference between the runs, and can by itself fail a check.", "The valence top is in the majority spin, and the conduction bottom in the other.", "HSE06's result is from a start with the d or f orbitals filled another way.", "From the usual start a spin turned over, and the run ended within 1 meV per atom of it, with no atom moved.", "The remaining notes are on the crystal's structure and ground state.", "Another structure of this formula, one from the Materials Project in space group C2/m, lies 5 meV per atom below the crystal."]}, "run_times": {"this_property": ["HSE06 single point with band energies (18 atoms, 75 k-points, bands at 9 k-points, spin-polarised): 5.5 min on 16 vCPUs (AMD EPYC).", "PBEsol+U single point, 2 runs (18 atoms, 18 k-points, spin-polarised): 7 to 8 s each on 4 vCPUs (AMD EPYC).", "PBEsol+U search for the lowest filling of the orbitals (18 atoms, 18 k-points, spin-polarised, light settings): 91 s on 4 vCPUs (AMD EPYC).", "HSE06 single point with band energies (18 atoms, 75 k-points, bands at 9 k-points, spin-polarised): 75 s on 16 vCPUs (Intel Xeon).", "Together these used 1.9 vCPU-hours."]}}